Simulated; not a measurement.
{"material": "amorphous Si₄₇B₂₈Al₂₅ oxynitride with 47% N", "family": "silicate glasses and oxynitrides", "design": {"base": "Si", "second": "B", "second_percent": 28, "third": "Al", "third_percent": 25, "fourth": null, "fourth_percent": 0, "nitrogen": 47}, "nominal_atomic_percent": {"Al": 10.4, "B": 11.64, "N": 27.46, "O": 30.96, "Si": 19.54}, "method": "One cell of this glass, which learned potentials quenched from the melt and DFT then relaxed. One cell's values scatter about the glass's. Springs kept the hot anions from pairing. So fast a quench leaves more disorder than a real glass has, and the composition may really crystallise or unmix. VASP then calculated the cells in r²SCAN+rVV10 at one k-point, without spin. A cell counts as relaxed if no force is over 0.15 eV/Å. A learned potential proposes how the ions follow a strain or a field, and directions in which it slides are pinned. That can leave one cell's modulus a fifth too high. The moduli are Voigt's averages, an upper bound. Neighbours are counted within 1.32 times the cation's usual distance to its three nearest anions, and their means are over the cations. The mean bond length averages each kind of bond's median. The formation energy is from the elements' crystals and molecules, whose runs had their own cutoff and k-meshes, with no correction. The electrons' responses are plain r²SCAN's. The spectrum is of independent electrons on a finer mesh, with the empty bands raised by HSE06's shift. Tauc's line is fitted where α is 30,000 to 200,000 per cm, and no gap is given where it ends well below the cells' lowest transitions. The index is at 633 nm, from ε∞ in a finite field, with that spectrum's dispersion.", "check_against_measurements": {"summary": "Against measurements on dense films and bulk glasses of oxides and oxynitrides, this method's mean error, and its root-mean-square error in a change, were: density 1% low and 5% (45 cases); Young's modulus 18% low and 21% (29 cases); index 1% high and 3% (34 cases); dielectric constant κ 3% low and 37% (76 cases); Tauc gap 13% low and 23% (31 cases, and 1 with no value). Over amorphous materials of all sorts, they were 1% high and 2% for 50 bond lengths, and 1% high and 13% for 53 coordination numbers. No formation energy or thermal conductivity was compared.", "properties": {"density": {"bar": "met", "least_change_taken_as_resolved": "12%"}, "Young's modulus": {"bar": "missed, with an error in a change of 21% (23% among films), against a bar of 11% and 64% for predicting no change", "least_change_taken_as_resolved": "26%"}, "refractive index": {"bar": "missed, with an error in a change of 4.1% among films, against a bar of 3.5% and 19% for predicting no change", "least_change_taken_as_resolved": "7%"}, "dielectric constant κ": {"bar": "missed, with an error in a change of 37% (45% among films), against a bar of 15% and 90% for predicting no change", "least_change_taken_as_resolved": "45%"}, "Tauc gap": {"bar": "missed, with an error in a change of 23%, against a bar of 9% and 39% for predicting no change", "least_change_taken_as_resolved": "26%"}, "mean bond length": {"bar": "missed, with an error in a change of 2.7% among films, against a bar of 2% and 22% for predicting no change", "least_change_taken_as_resolved": "4%"}, "mean coordination number": {"bar": "missed, with an error in a change of 13% (15% among films), against a bar of 10% and 69% for predicting no change", "least_change_taken_as_resolved": "17%"}}}, "caution": "Some of these results are doubtful; see the notes after them.", "atoms_in_the_cell": {"Al": 10, "B": 12, "N": 28, "O": 31, "Si": 20}, "density_g_per_cm3": 2.641, "youngs_modulus_gpa": 134.69, "mean_coordination": 3.69, "mean_bond_length_angstrom": 1.662, "formation_energy_ev_per_atom": -1.932, "bulk_modulus_gpa": 100.743, "shear_modulus_gpa": 52.73, "failures": [], "structure_from_the_learned_potential": {"cubic_cell_side_angstrom": 10.537, "positions_angstrom": {"Al": [[7.321, 4.911, 6.394], [7.283, 4.05, 3.158], [6.609, 7.86, 5.12], [10.176, 1.095, 4.358], [2.72, 3.271, 4.723], [9.77, 7.24, 5.996], [2.117, 4.831, 7.98], [2.478, 1.438, 0.866], [3.665, 7.707, 0.282], [3.002, 8.112, 4.569]], "B": [[6.173, 1.173, 3.655], [3.076, 9.008, 2.113], [1.569, 7.219, 9.358], [3.496, 4.745, 6.277], [3.79, 1.179, 3.661], [6.191, 7.257, 10.499], [5.596, 9.056, 8.868], [7.91, 9.931, 3.835], [2.108, 2.088, 8.007], [4.4, 9.212, 6.661], [9.904, 8.804, 3.576], [8.187, 2.929, 5.616]], "N": [[8.821, 10.381, 0.273], [0.492, 8.123, 9.93], [7.957, 5.713, 7.971], [6.144, 9.92, 9.901], [4.095, 9.288, 1.181], [4.646, 9.708, 8.018], [1.637, 3.132, 8.637], [3.566, 1.828, 2.358], [2.032, 4.505, 6.141], [7.383, 8.62, 3.579], [4.207, 4.423, 5.051], [2.096, 7.934, 1.562], [7.253, 7.92, 0.76], [9.82, 8.511, 2.123], [2.777, 1.078, 7.461], [3.064, 1.502, 4.809], [6.069, 7.642, 8.968], [0.431, 5.509, 1.782], [1.322, 3.884, 3.718], [3.73, 0.907, 10.13], [5.082, 6.514, 0.526], [8.461, 8.564, 8.873], [1.499, 3.033, 0.789], [1.867, 6.643, 4.133], [10.105, 1.791, 10.26], [7.315, 3.114, 6.734], [2.985, 5.277, 1.911], [3.136, 9.32, 5.965]], "O": [[9.286, 10.035, 4.025], [5.412, 1.852, 8.225], [6.351, 6.049, 5.349], [5.519, 8.699, 6.099], [10.099, 1.368, 2.595], [0.981, 10.418, 1.038], [8.57, 5.587, 0.153], [10.199, 5.604, 5.546], [5.731, 5.159, 2.929], [9.937, 4.134, 9.245], [5.896, 1.085, 1.218], [4.531, 7.2, 4.153], [5.035, 0.525, 3.846], [8.597, 3.864, 2.058], [2.847, 7.658, 9.338], [6.145, 2.546, 3.149], [10.228, 8.005, 4.528], [1.27, 5.987, 8.907], [0.842, 0.412, 5.427], [3.861, 5.02, 7.541], [7.365, 0.632, 3.903], [0.068, 7.966, 7.301], [7.973, 7.689, 6.373], [2.845, 9.419, 3.354], [5.088, 3.731, 0.975], [10.309, 10.377, 8.435], [9.146, 2.072, 5.325], [8.388, 6.272, 2.64], [7.326, 3.493, 9.378], [7.987, 1.142, 8.422], [7.93, 4.096, 4.776]], "Si": [[2.395, 0.324, 5.86], [5.036, 5.685, 4.387], [0.487, 3.139, 9.924], [4.641, 5.229, 1.502], [0.611, 8.721, 0.969], [5.078, 2.349, 1.793], [10.031, 0.789, 1.12], [8.127, 7.828, 2.226], [1.557, 4.151, 2.041], [10.139, 8.75, 8.6], [4.196, 0.771, 8.481], [4.962, 10.529, 0.417], [9.242, 0.706, 9.304], [1.093, 5.246, 4.857], [1.783, 6.474, 2.446], [9.256, 5.282, 1.623], [7.56, 7.378, 8.055], [6.955, 2.387, 8.205], [7.687, 9.233, 10.276], [8.42, 4.723, 9.312]]}}, "structure_relaxed_by_dft": {"cubic_cell_side_angstrom": 10.515, "positions_angstrom": {"Al": [[7.313, 4.905, 6.357], [7.259, 4.016, 3.144], [6.587, 7.842, 5.106], [10.16, 1.107, 4.356], [2.708, 3.249, 4.712], [9.753, 7.232, 5.977], [2.13, 4.827, 7.958], [2.443, 1.398, 0.873], [3.661, 7.703, 0.287], [2.983, 8.084, 4.563]], "B": [[6.144, 1.169, 3.69], [3.08, 9.001, 2.124], [1.582, 7.231, 9.333], [3.505, 4.733, 6.25], [3.764, 1.143, 3.659], [6.194, 7.228, 10.483], [5.592, 9.038, 8.844], [7.893, 9.929, 3.857], [2.1, 2.082, 7.987], [4.376, 9.17, 6.664], [9.905, 8.811, 3.573], [8.181, 2.921, 5.619]], "N": [[8.811, 10.367, 0.261], [0.507, 8.14, 9.9], [7.951, 5.7, 7.938], [6.13, 9.884, 9.891], [4.115, 9.261, 1.211], [4.653, 9.701, 7.994], [1.65, 3.133, 8.62], [3.537, 1.799, 2.359], [2.031, 4.493, 6.124], [7.371, 8.622, 3.581], [4.207, 4.394, 5.022], [2.101, 7.925, 1.55], [7.251, 7.898, 0.762], [9.813, 8.522, 2.118], [2.761, 1.063, 7.454], [3.06, 1.483, 4.817], [6.064, 7.623, 8.945], [0.425, 5.491, 1.766], [1.311, 3.86, 3.709], [3.71, 0.888, 10.122], [5.072, 6.503, 0.525], [8.453, 8.544, 8.847], [1.492, 3.011, 0.785], [1.851, 6.624, 4.121], [10.068, 1.805, 10.224], [7.288, 3.111, 6.718], [2.971, 5.26, 1.897], [3.112, 9.274, 5.974]], "O": [[9.271, 10.037, 4.021], [5.387, 1.867, 8.225], [6.342, 6.036, 5.318], [5.48, 8.607, 6.113], [10.078, 1.384, 2.592], [1.004, 10.435, 1.034], [8.542, 5.579, 0.144], [10.168, 5.592, 5.53], [5.729, 5.143, 2.905], [9.927, 4.137, 9.204], [5.893, 1.092, 1.214], [4.504, 7.172, 4.115], [5.016, 0.493, 3.84], [8.565, 3.847, 2.035], [2.86, 7.685, 9.313], [6.104, 2.536, 3.167], [10.224, 8.012, 4.524], [1.298, 5.987, 8.896], [0.832, 0.385, 5.411], [3.874, 5.022, 7.516], [7.342, 0.651, 3.967], [0.086, 7.944, 7.28], [7.964, 7.677, 6.348], [2.812, 9.408, 3.362], [5.057, 3.712, 0.972], [10.288, 10.375, 8.4], [9.167, 2.087, 5.35], [8.378, 6.267, 2.639], [7.314, 3.486, 9.364], [7.952, 1.131, 8.386], [7.913, 4.083, 4.756]], "Si": [[2.381, 0.304, 5.858], [5.024, 5.664, 4.361], [0.493, 3.141, 9.896], [4.625, 5.214, 1.488], [0.622, 8.726, 0.965], [5.048, 2.334, 1.798], [10.001, 0.815, 1.112], [8.119, 7.825, 2.229], [1.546, 4.129, 2.032], [10.128, 8.747, 8.567], [4.181, 0.772, 8.475], [4.958, 10.503, 0.423], [9.213, 0.719, 9.271], [1.083, 5.222, 4.841], [1.771, 6.461, 2.431], [9.229, 5.27, 1.614], [7.544, 7.362, 8.024], [6.928, 2.39, 8.191], [7.68, 9.209, 10.253], [8.407, 4.718, 9.277]]}}, "notes_on_the_results": {"known_limit": "Over the 6 cells of amorphous Si₄₇B₂₈Al₂₅ oxynitride with 47% N, 8 of the 71 B atoms have only two neighbours. The learned potential's fast quench often leaves such atoms, so boron's coordination here, and the properties that depend on it, needn't be a real glass's."}, "run_times": ["melt and quench on the learned potential PET-MAD-S 1.6 (with VASP's single points, to correct its pressure), 6 runs (101 atoms): 3,057 to 6,834 s each on 4 vCPUs (AMD EPYC, Intel Xeon).", "r²SCAN+rVV10 relaxation in VASP, 6 runs (101 atoms): 217 to 461 s each on 16 vCPUs (AMD EPYC, Intel Xeon).", "r²SCAN response to a field in VASP, 4 runs (101 atoms): 472 to 1,272 s each on 16 vCPUs (AMD EPYC, Intel Xeon).", "r²SCAN+rVV10 force constants in VASP, 4 runs (101 atoms): 513 to 750 s each on 16 vCPUs (AMD EPYC, Intel Xeon).", "r²SCAN+rVV10 elastic constants in VASP, 6 runs (101 atoms): 491 to 805 s each on 16 vCPUs (AMD EPYC, Intel Xeon).", "HSE06 levels in VASP, 4 runs (101 atoms): 95 to 109 s each on 16 vCPUs (AMD EPYC).", "r²SCAN optical spectrum in VASP, 4 runs (101 atoms): 329 to 607 s each on 16 vCPUs (AMD EPYC, Intel Xeon)."]}